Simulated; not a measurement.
{"formula": "Nd2Cu2O5", "space_group": "Pbam", "property": "relaxed structure and formation energy", "method": {"name": "r²SCAN", "program": "our DFT code", "known_error": "On compounds of trivalent lanthanides with 4f in the core in our tests, it missed measured volumes by 1.5% and five formation enthalpies by 0.1 eV per atom on average. Its competing phases and elements may have used any of our builds. Put on one zero, their energies agreed within 0.13 meV per atom in nine of ten, but about one magnetic run in fifty ended in another state."}, "notes": ["A learned potential took the relaxation's first steps, and DFT finished it. No distortion of lower symmetry was looked for, except any that an order of spins or orbitals brings, so the crystal may be unstable against one.", "The hull is built from a list of measured and predicted phases of these elements, in the same method. Most of those were relaxed by a learned potential and then loosely by DFT, which in a few left the potential's cell as it was.", "A label such as O1 counts that element's sites, in the structure's order.", "The formation energy is relative to double hcp Nd, fcc Cu and O₂ molecules.", "Nd is calculated as trivalent, with its 4f electrons held in the core, so their moment and levels are left out. Its PAW file is pslibrary's, regenerated with an added f projector that was set by agreement with VASP.", "Holding 4f in the core leaves false steps in formation energy from one lanthanide to the next. In our tests against measurement, and relative to La₂O₃, the sesquioxides in plain r²SCAN are bound too weakly by 0.4 eV for each Pr, 0.25 for Nd and 0.1 for Sm, and too strongly by up to 0.1 for Tb to Er and 0.2 for Tm. Gd's and Lu's, with 4f in the valence, are 0.15 and 0.2 too weak on that scale. The steps are smaller in alloys. The energy above the hull mostly cancels these steps. A frozen 4f shell overstates the lanthanides' contraction. In our r²SCAN tests against measured cells, insulators' volumes were typically 2% too large with Pr or Nd and 1 to 2% too small with Dy to Tm, against 0.5% too large with Y, La or Lu.", "Its gap is called direct or indirect in the zone of the magnetic cell, which is twice as large as the crystal's primitive cell and folds its bands.", "r²SCAN can choose the wrong magnetic order, or give one to a crystal that really has none."], "caution": "Some of these results are doubtful; see the notes after them.", "values": {"formation_energy_eV_per_atom": -2.338, "energy_above_hull_meV_per_atom": 31, "band_gap_eV": 0.92, "gap_is_direct": false, "least_direct_gap_eV": 1.11, "density_g_per_cm3": 7.65, "volume_Å3_per_atom": 11.96, "magnetic_order_without_4f_moments": "antiferromagnetic", "kind_of_order_is_decided_in_this_method": true, "net_moment_without_4f_moments_μB_per_formula_unit": 0.0, "dimensions_of_bonding": 3, "is_polar": false, "nearest_neighbours_Å": {"Cu–O": 1.89, "Nd–O": 2.47}, "neighbours": {"Nd": "9 O at 2.47 to 2.73 Å [1 more O at 3.28 Å]", "Cu": "5 O (4 at 1.89 to 2.00 and 1 at 2.37 Å) and 1 Cu at 2.88 Å [CuO₅ square pyramid]", "O1": "2 Cu at 2.00 Å (180° apart) and 4 Nd at 2.56 Å", "O2": "2 Cu at 1.89 Å (168° apart) and 3 Nd (1 at 2.47, 1 at 2.56 and 1 at 2.61 Å)", "O3": "2 Cu at 1.93 and 2.37 Å and 4 Nd (2 at 2.47 and 2 at 2.73 Å)"}, "shortest_distances_of_other_pairs_Å": {"Nd–Cu": 3.2, "Nd–Nd": 3.46}, "lowest_mixture_of_other_formulas": [{"formula": "Nd2CuO4", "space_group": "I4/mmm", "share_of_atoms": 0.778, "formation_energy_eV_per_atom": -2.826, "structure_is_from": "the Materials Project"}, {"formula": "CuO", "space_group": "C2/c", "share_of_atoms": 0.222, "formation_energy_eV_per_atom": -0.771, "structure_is_from": "the Materials Project"}], "energy_above_that_mixture_meV_per_atom": 31}, "structure": {"cell": {"a": 5.667, "b": 10.08, "c": 3.769}, "sites": [["Nd", "4g", 0.1504, 0.1491, 0], ["Cu", "4h", 0.1902, 0.4053, 0.5], ["O", "2b", 0, 0, 0.5], ["O", "4g", 0.2231, 0.3998, 0], ["O", "4h", 0.0857, 0.7067, 0.5]], "relaxed_in": "r²SCAN", "before_relaxation": {"source": "a calculated one from the Materials Project", "space_group": "Pbam", "cell": {"a": 5.725, "b": 10.152, "c": 3.79}, "sites": [["Nd", "4g", 0.1501, 0.1489, 0], ["Cu", "4h", 0.1885, 0.4052, 0.5], ["O", "2b", 0, 0, 0.5], ["O", "4g", 0.2261, 0.3986, 0], ["O", "4h", 0.0899, 0.7072, 0.5]]}}, "measured": ["Measured at an unlisted temperature: a = 5.596 Å, b = 10.290 Å and c = 3.806 Å (Chen et al., Inorganic Chemistry, 1995; COD 1001663). The relaxed volume is 1.8% smaller. In the measured cell, the relaxed fractional coordinates put every atom within 0.30 Å of its measured place."], "notes_on_the_results": {"notes": ["Through its 9 O, Nd shares faces with 5 Nd and 4 Cu, edges with 2 Cu, and corners with 8 Nd and 2 Cu. Through its 5 O, Cu shares faces with 4 Nd, edges with 2 Nd, and corners with 2 Nd and 5 Cu (Cu–O–Cu 158 to 180°).", "Another structure of this formula, one from Alexandria in space group C2/m, lies 5 meV per atom below the crystal. That structure has a formation energy of −2.344 eV per atom and 13.4 Å³ per atom, and is listed with 9 atoms in its primitive cell. On its own mesh of k-points, that structure's gap is 1.0 eV in r²SCAN (a full calculation may find another magnetic order, and a gap that differs by about 1 eV).", "The relaxed crystal is itself among the listed phases, one from the Materials Project, and the Materials Project or the COD lists a sample in its space group.", "Without a U, the gap in r²SCAN of a compound with moments on an open d shell can be several times too narrow."]}, "run_times": {"relaxation_and_ground_state": ["The learned potential PET-OMat, first guess at the structure, which DFT may not use (18 atoms): 11 s on 4 vCPUs (Intel Xeon).", "Our DFT code, r²SCAN single point, 6 runs (18 atoms): from 17 s (48 k-points, spin-polarised) to 62 s (120 k-points, spin-polarised, light settings) on 4 vCPUs (AMD EPYC), summing to 3.5 min.", "Our DFT code, r²SCAN single point, 16 runs (spin-polarised): from 10 s (18 atoms, 144 k-points, light settings) to 36 s (36 atoms, 96 k-points) on 16 vCPUs (AMD EPYC), summing to 4.8 min.", "Our DFT code, r²SCAN relaxation, 5 runs (spin-polarised): from 23 s (18 atoms, 180 k-points, 8 steps) to 53 s (36 atoms, 96 k-points, 5 steps) on 16 vCPUs (AMD EPYC), summing to 2.7 min.", "Our DFT code, r²SCAN single point with band energies, 3 runs (36 atoms, 96 k-points, spin-polarised): from 37 s (bands at 10 k-points) to 74 s (bands at 88 k-points) on 16 vCPUs (AMD EPYC), summing to 2.5 min.", "Together these used 2.9 vCPU-hours."]}}